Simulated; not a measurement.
{"formula": "Sc3SbO7", "space_group": "C222_1", "property": "elastic stiffness", "method": {"name": "r²SCAN, from the stresses under small strains with the atoms relaxed, at 0 K", "program": "dft", "known_error": "In our tests of r²SCAN on semiconductors and insulators without moments, the bulk modulus was typically 6% from the measured one (167 crystals), and the shear modulus 4%, mostly too high (57)."}, "notes": ["The values leave out spin–orbit coupling.", "The remaining notes are on the crystal's structure and ground state.", "The gap in r²SCAN is typically 20 to 30% too narrow, by our tests."], "caution": "Some of these results are doubtful; see the notes after them.", "values": {"bulk_modulus_GPa": null, "shear_modulus_GPa": null, "young_modulus_GPa": null, "poisson_ratio": null, "elastically_stable": null, "elastic_constants_GPa": null, "density_g_per_cm3": 4.84}, "structure": {"cell": {"a": 7.142, "b": 9.998, "c": 7.087}, "sites": [["Sc", "4a", 0.0268, 0, 0], ["Sc", "8c", 0.2326, 0.2635, 0.7546], ["Sb", "4a", 0.5009, 0, 0], ["O", "4b", 0, 0.1282, 0.25], ["O", "4b", 0, 0.5812, 0.25], ["O", "4b", 0, 0.857, 0.25], ["O", "8c", 0.1942, 0.3681, 0.0399], ["O", "8c", 0.2096, 0.3755, 0.4679]], "relaxed_in": "r²SCAN", "starting_structure": "a calculated one from the Alexandria database"}, "ground_state": {"method": "r²SCAN", "program": "dft", "energy_above_hull_meV_per_atom": 58, "magnetic_order": "none"}, "notes_on_the_results": {"notes": ["A strain of about 1% moves atoms by up to 0.24 Å, too far for the stresses to be taken as linear in it, so there are no reliable elastic constants. The crystal is very soft along that motion, or unstable. Atoms of the site Sc1, counting that element's sites in the structure's order, move furthest, one of them roughly along [01−1], under the strain ε₃ = +1%, ε₆ = −1.5% (x along a and y in the plane of a and b).", "A linear fit to the stresses all the same gives, in GPa, C₁₁ = 215, C₁₂ = 69.7, C₁₃ = 139, C₂₂ = 347, C₂₃ = 84.4, C₃₃ = 297, C₄₄ = 89.9, C₅₅ = 129, C₆₆ = 59.1 (atoms relaxed under strains of about 1%, x along a and y in the plane of a and b). Hill's mean of those gives a bulk modulus of 158 GPa and a shear modulus of 87.4 GPa. These numbers may be far off, and don't count as results."]}, "run_times": {"this_property": ["r²SCAN relaxation in a fixed cell for the elastic constants, 6 runs (22 atoms, 72 k-points): from 19 s (4 steps) to 35 s (8 steps) on 16 vCPUs (AMD EPYC), summing to 2.7 min."]}}